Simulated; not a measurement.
{"film": "amorphous In–Zn oxide (In:Zn = 1:3)", "defect": "one added H", "method": "Plane-wave PAW DFT in VASP 6.6.1, with the potentials In_d, Ga_d_GW, Zn, O and H, at 450 eV, in a periodic amorphous cell of about 72 metal atoms, made self-consistent at the one k-point (¼, ¼, ¼). Each run begins with a rough one in PBEsol, which in a charged cell gives a BRMIX warning, as it starts from neutral atoms. Every run is a single point at a structure that r²SCAN relaxed in our DFT code, in a cell that a learned potential had quenched. A defect's structure is a minimum from a search about one site. It needn't be the lowest there, nor its charge the stable one. The cell has one defect for about 100 O, and a uniform background cancels any charge. Its O are matched to the perfect film's by the least movement, which also names any vacant site, and a distance from the defect is from the nearest of that site and its H. r²SCAN and LAK are meta-GGAs, and HSE06 is a screened hybrid. A shift is a core electron's binding energy, as XPS sees it, less its element's mean in the perfect cell. An initial-state shift has no hole, and is that of the depth of r²SCAN's 1s level, for the metals too. A shift with the hole comes from the cost in total energy of taking an electron from one atom's O 1s, In 3d, Ga 2p or Zn 2p shell and out of the cell, while the valence electrons relax, without spin, and the atoms and the other core electrons are held. That cost less the 1s level's depth is set against its mean over eight O, or two atoms of that metal, drawn at random from the perfect cell, and the difference is added to the initial-state shift. A defect's cell is aligned with the perfect one on the levels of the half of the atoms that lie furthest from the defect. The atoms described are any hydroxyl's O, the nearest metal to any H on metal and, where electrons are trapped, the nearby metal or pair of metals whose spheres gain most s electrons in r²SCAN. Beside an H, those must also match the metals that hold the electrons in our DFT code. If that leaves no O or no metal, the most changed one is added, which is that within 4 Å whose 1s level the defect moves most, up or down. In, Ga and Zn count as bonded to O within 2.65, 2.35 and 2.5 Å, and to H within 2.45, 2.2 and 2.25, and H to O within 1.3.", "film's_making": "The film is modelled by 7 cubic, periodic and stoichiometric cells of 153 atoms, with no surface and no hydrogen of their own. A learned potential cooled each from a melt, at 30 K/ps from 1,900 to 700 K, at no pressure. Most compositions were cooled more slowly, but those like this one then tend to crystallise. 3 more of this film's cells were dropped for beginning to crystallise. r²SCAN relaxed the cells to zero pressure, though a cube keeps a shear stress of about 1 GPa, and aged them: it put a vacancy (neutral, and +2) or a proton at each O, or a hydride beside each metal atom, relaxed, undid that and relaxed again, and kept any form that was over 0.04 eV lower with no O–O or metal–metal bond. A wider search can still find lower ones. A sputtered or ALD film isn't made so, and its structure may differ.", "known_errors": "An initial-state shift can have the wrong sign beside a defect: in our first 450 or so defects, r²SCAN's hole added 0.4 to 1.0 eV at a hydroxyl, and took 0.3 to 1.0 eV from a metal with trapped electrons, 0.2 ± 0.1 from a hydride's metal and 0.1 ± 0.2 from an O beside a vacancy. Beside a charged defect that was alone, with no free carriers, the shifts would be roughly 0.2 eV higher for each positive charge and lower for each negative one, which can be 100% of them, and that isn't added. The few drawn atoms leave the zero of the shifts with a hole unsure by about 0.04 eV, or 8% of a shift of 0.5 eV. In five defects' cells, a cutoff of 600 eV or four k-points moved r²SCAN's shifts by at most 0.01 eV, or 2% of their mean size. Between gases, such shifts were within about 5% of those of PySCF with all electrons, though each metal had only two or three gases. No larger cell was tried, and no second code has repeated a film.", "lab_check": "Against hydroxyls' measured O 1s shifts in eight crystalline hydroxides and oxyhydroxides, r²SCAN's were 14% (0.16 eV) off on average, mostly too small, which passes our bar of 25%. LAK's and HSE06's were 12% off. In amorphous InGaZnO₄, ZnGa₂O₄ and ZnAl₂O₄, seven separations of O 1s from a metal's line, less the same in that metal's own oxide, were 92% (0.23 eV) off in r²SCAN, which misses that bar, though the sources themselves scatter by 0.1 to 0.3 eV. The shifts of metal–metal bonds in GaSe and InSe had the right sign and were 33% too small, but are too few for a test. No shift at a vacancy or a hydride was checked.", "series": "XPS shifts: added H atoms in amorphous In–Zn oxide (In:Zn = 1:3)", "cell": {"name": "cell 3, site 77", "atoms_with_no_defect": "In18 Zn54 O81", "side_Å": 12.39, "film's_density_g/cm³": 6.03}, "charge": "−1", "hydrogen_is": "a hydroxyl", "atoms_within_4_Å_of_the_defect_or_described_below,_by_their_numbers_in_this_cell,_xyz_in_Å": "H 153: 0.00 0.00 0.00; O 90: 0.45 0.02 -0.87; O 142: -0.13 -0.09 1.91; Zn 39: 1.49 0.98 1.58; O 101: -2.44 -0.13 -0.44; Zn 46: 1.69 -1.54 -1.09; Zn 64: 1.11 2.07 -1.12; Zn 20: -1.46 -1.91 -1.05; Zn 36: 0.18 -2.14 1.63; O 124: 0.24 -2.67 -0.34; O 136: -0.75 2.57 -0.46; In 16: -2.36 -0.22 1.65; In 7: -0.71 0.57 -2.81; O 73: 2.59 1.56 0.03; O 77: 2.28 -1.55 1.79; Zn 29: -2.61 1.78 -0.94; Zn 70: -1.08 2.72 1.54; O 89: -1.37 -1.44 -2.93; O 114: 0.70 2.81 2.27; O 78: -1.81 -2.09 2.43; O 94: -2.20 1.61 2.72; Zn 35: -0.70 0.69 3.73; O 131: 1.72 -1.72 -3.06; O 139: 3.61 -1.51 -0.74; In 15: 1.91 0.52 -3.76", "about_this_form": ["In r²SCAN this form's highest filled level lies over the conduction edge or within 0.3 eV of it, so in a larger cell the band may take its electrons.", "Its H is bonded as at charge +1, and metals nearby trap the two further electrons. Except in Ga-rich films with no In, such forms nearly always lie over their site's form at +1 in HSE06, even with the Fermi level at the conduction edge."], "atoms": [{"line": "O 1s of atom 90", "is": "a hydroxyl's O", "neighbours_(and_how_many_O_each_metal_has)": "Zn at 2.00 Å (4 O), Zn at 2.17 Å (4 O), In at 2.33 Å (4 O); H at 0.977 Å", "from_the_defect_Å": 0.98, "in_the_perfect_film": "Zn at 1.99 Å (4 O), In at 2.09 Å (5 O), Zn at 2.10 Å (4 O), In at 2.18 Å (6 O)", "moved_from_there_Å": 1.12, "initial-state_shift_in_r²SCAN_eV": 0.44, "of_which_the_change_from_the_perfect_film_eV": 0.11, "shift_with_the_hole_eV": {"r²SCAN": 0.85, "LAK": 0.95, "HSE06": 0.82}}, {"line": "In 3d of atom 7", "is": "a metal with a share of the trapped electrons", "neighbours": "O at 2.08, 2.12, 2.22 and 2.33 Å; nearest metal In at 2.79 Å", "from_the_defect_Å": 2.96, "in_the_perfect_film": "O at 2.06, 2.08, 2.09, 2.23 and 2.29 Å; nearest metal Zn at 2.82 Å", "moved_from_there_Å": 0.63, "s_electrons_gained_in_r²SCAN": 0.1, "initial-state_shift_in_r²SCAN_eV": 0.38, "of_which_the_change_from_the_perfect_film_eV": 0.09, "shift_with_the_hole_eV": {"r²SCAN": -0.24, "LAK": -0.28, "HSE06": -0.32}}, {"line": "In 3d of atom 15", "is": "a metal with a share of the trapped electrons", "neighbours": "O at 2.11, 2.12, 2.16, 2.36 and 2.44 Å; nearest metal In at 2.79 Å", "from_the_defect_Å": 4.25, "in_the_perfect_film": "O at 2.12, 2.14, 2.16, 2.18, 2.26 and 2.30 Å; nearest metal Zn at 3.07 Å", "moved_from_there_Å": 0.15, "s_electrons_gained_in_r²SCAN": 0.1, "initial-state_shift_in_r²SCAN_eV": 0.1, "of_which_the_change_from_the_perfect_film_eV": 0.24, "shift_with_the_hole_eV": {"r²SCAN": -0.47, "LAK": -0.52, "HSE06": -0.57}}], "other_atoms_within_4_Å": {"columns": "the atom (and its neighbours), its distance from the defect in Å, its initial-state shift in r²SCAN, and the change in that from the perfect film, in eV", "rows": ["O 142 (InZn3) 1.91 0.12 0.00", "Zn 39 (4 O) 2.38 0.12 0.07", "O 101 (InZn3, was In2Zn2) 2.48 0.18 -0.22", "Zn 46 (4 O) 2.53 0.05 -0.09", "Zn 64 (4 O) 2.60 0.50 0.41", "Zn 20 (4 O, was 3 O) 2.63 0.11 -0.53", "Zn 36 (5 O) 2.70 0.25 0.05", "O 124 (InZn3) 2.70 0.23 -0.35", "O 136 (InZn3) 2.72 0.24 -0.06", "In 16 (5 O) 2.89 0.33 -0.10", "O 73 (InZn3) 3.03 -0.21 -0.07", "O 77 (In2Zn2) 3.29 -0.05 0.01", "Zn 29 (4 O, was 5 O) 3.30 0.26 -0.07", "Zn 70 (4 O) 3.30 0.15 -0.02", "O 89 (InZn2, was InZn3) 3.54 -0.06 -0.32", "O 114 (Zn4) 3.68 -0.24 -0.02", "O 78 (In2Zn2) 3.69 0.31 0.04", "O 94 (InZn3) 3.85 0.57 0.03", "Zn 35 (4 O) 3.86 0.20 -0.04", "O 131 (In2Zn2) 3.91 0.12 0.13", "O 139 (In2Zn2) 3.98 0.10 0.02"]}, "initial-state_shifts_in_r²SCAN_of_the_cell's_80_O_other_than_a_hydroxyl's": {"mean_change_from_the_perfect_film_of_the_12_within_4_Å_eV": -0.07, "greatest_eV": {"here": 0.57, "at_the_same_sites_in_the_perfect_film": 0.59}, "number_over_+0.8_eV": {"here": 0, "at_the_same_sites_in_the_perfect_film": 0}}, "rough_addition_to_the_shifts_beside_the_defect_if_it_were_alone,_with_no_background_or_free_carriers,_as_a_point_charge_in_the_film's_calculated_static_permittivity_eV": -0.21, "mean_seconds_for_one_hole_on_16_vCPUs,_with_the_last_two_starting_from_r²SCAN's_orbitals": {"the start in PBEsol": 231, "r²SCAN": 355, "LAK": 477, "HSE06": 2199}, "run_times": ["r²SCAN ground state, with core levels and field gradients, in VASP, 2 runs (153 to 154 atoms): 362 to 431 s each on 16 vCPUs (AMD EPYC).", "single points with a core hole in r²SCAN, then LAK, then HSE06, in VASP, 3 runs (154 atoms): 2,435 to 3,702 s each on 16 vCPUs (AMD EPYC, Intel Xeon).", "LAK ground state, with core levels and field gradients, in VASP (154 atoms): 494 s on 16 vCPUs (AMD EPYC).", "HSE06 ground state, with core levels and field gradients, in VASP (154 atoms): 1,896 s on 16 vCPUs (Intel Xeon)."]}